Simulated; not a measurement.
{"series": "The resistivity of foreign atoms between the sites of RhSi", "what_changes": "the foreign element", "about": "These values are gathered from the members' own records, and the series may have further members that aren't given here. A pair of members is compared in the methods that have both. The methods disagree on it if two put it in opposite orders, each by more than any stated margin, and it's otherwise too close to tell if one is within that margin. Signs are counted likewise. A percentage is null where the mean size is within the margin. Agreement between methods doesn't show that they're right.", "quantities": [{"quantity": "the added resistivity in the dilute limit, in µΩ·cm per at.%, as a mean over directions", "methods_and_checks": ["The cold residual resistivity of a lone relaxed defect, by plane-wave PAW DFT, with no spin–orbit coupling. This method passed its lab check on elemental metals. The main method differed from the measured residual resistivities of 67 solutes and vacancies, in 12 elemental metals, by 30% on average, where our limit for passing is 35%. The 6 vacancies were off by a factor of 1.6 on average (5 too high), and the 12 solutes in cobalt by a factor of 1.6 on average (11 too low). The worst was a magnetic solute, too low by a factor of 4.9 in r²SCAN, but within a quarter in three other functionals. The main method differed from 6 less certain values, among them Ru's only two, by a factor of 2.3 on average. We found no measurement for Rh, Ir or a compound."], "members": [{"member": "H", "note": "Defects add very much in this crystal, as they do in semimetals. The value is only the slope at vanishing concentration, with the pure, cold crystal's Fermi level. A whole at.% would shift and blur the bands, and may add far less, as it may at room temperature. In r²SCAN, PBEsol, RPBE and LAK the program warns that the defect's disturbance fills the supercell.", "r²SCAN": 27.2, "PBEsol": 26.7, "RPBE": 27.4, "LAK": 28.6}, {"member": "B", "note": "Defects add very much in this crystal, as they do in semimetals. The value is only the slope at vanishing concentration, with the pure, cold crystal's Fermi level. A whole at.% would shift and blur the bands, and may add far less, as it may at room temperature. The small cell's value is 16% lower, so the large one's may not have converged. In r²SCAN, PBEsol, RPBE and LAK the program warns that the defect's disturbance fills the supercell.", "r²SCAN": 130.0, "PBEsol": 130.0, "RPBE": 133.0, "LAK": 136.0}, {"member": "C", "note": "Defects add very much in this crystal, as they do in semimetals. The value is only the slope at vanishing concentration, with the pure, cold crystal's Fermi level. A whole at.% would shift and blur the bands, and may add far less, as it may at room temperature. Another form lies within 0.04 eV, and may be the real one.", "r²SCAN": 225.0, "PBEsol": 234.0, "RPBE": 242.0, "LAK": 223.0}, {"member": "N", "note": "Defects add very much in this crystal, as they do in semimetals. The value is only the slope at vanishing concentration, with the pure, cold crystal's Fermi level. A whole at.% would shift and blur the bands, and may add far less, as it may at room temperature.", "r²SCAN": 303.0, "PBEsol": 300.0, "RPBE": 312.0, "LAK": 315.0}, {"member": "O", "note": "Defects add very much in this crystal, as they do in semimetals. The value is only the slope at vanishing concentration, with the pure, cold crystal's Fermi level. A whole at.% would shift and blur the bands, and may add far less, as it may at room temperature.", "r²SCAN": 156.0, "PBEsol": 162.0, "RPBE": 173.0, "LAK": 159.0}, {"member": "P as an extra atom that has pushed Si off its site", "note": "Defects add very much in this crystal, as they do in semimetals. The value is only the slope at vanishing concentration, with the pure, cold crystal's Fermi level. A whole at.% would shift and blur the bands, and may add far less, as it may at room temperature. A host atom has moved 3.32 Å from its site, so the method is less reliable for it. Its r²SCAN energy of formation is about 0.3 eV lower than in the small cell, and so may not have converged. Even the large cell's outer half moves by 0.04 Å (rms), where under 0.01 is usual, so the defect's resistivity and energy may depend on the cell. In r²SCAN the pair of the guest and the pushed atom is hardly bound, if at all, as its energy is +0.10 eV against two separate defects, P on the Si site and an extra Si atom. In r²SCAN, PBEsol, RPBE and LAK the program warns that the defect's disturbance fills the supercell.", "r²SCAN": 231.0, "PBEsol": 229.0, "RPBE": 240.0, "LAK": 244.0}, {"member": "Cl as an extra atom that has pushed Si off its site", "note": "Defects add very much in this crystal, as they do in semimetals. The value is only the slope at vanishing concentration, with the pure, cold crystal's Fermi level. A whole at.% would shift and blur the bands, and may add far less, as it may at room temperature. A host atom has moved 2.21 Å from its site, so the method is less reliable for it. Its r²SCAN energy of formation is about 0.3 eV lower than in the small cell, and so may not have converged. Even the large cell's outer half moves by 0.04 Å (rms), where under 0.01 is usual, so the defect's resistivity and energy may depend on the cell.", "r²SCAN": 235.0, "PBEsol": 241.0, "RPBE": 254.0, "LAK": 244.0}], "agreement": {"margin": 0.1, "all methods": {"on_each_member's_sign": {"agree": 7, "disagree": 0}, "on_each_pair's_order": {"agree": 19, "disagree": 1, "too_close_to_tell": 1}}, "PBEsol against r²SCAN": {"on_each_member's_sign": {"agree": 7, "disagree": 0}, "on_each_pair's_order": {"agree": 20, "disagree": 1}, "mean_difference": 2.21, "mean_absolute_difference_as_percent_of_the_mean_size": 2.0, "mean_absolute_difference_in_changes_between_members_as_percent_of_their_mean_size": 5.3}, "RPBE against r²SCAN": {"on_each_member's_sign": {"agree": 7, "disagree": 0}, "on_each_pair's_order": {"agree": 20, "disagree": 1}, "mean_difference": 10.6, "mean_absolute_difference_as_percent_of_the_mean_size": 5.7, "mean_absolute_difference_in_changes_between_members_as_percent_of_their_mean_size": 8.3}, "LAK against r²SCAN": {"on_each_member's_sign": {"agree": 7, "disagree": 0}, "on_each_pair's_order": {"agree": 20, "disagree": 0, "too_close_to_tell": 1}, "mean_difference": 6.06, "mean_absolute_difference_as_percent_of_the_mean_size": 3.5, "mean_absolute_difference_in_changes_between_members_as_percent_of_their_mean_size": 6.5}}}]}